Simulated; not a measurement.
{"material": "amorphous LuScO₃ on 4H-SiC", "family": "amorphous insulators on GaN and silicon carbide", "design": {"channel": "4H-SiC", "host": "Lu", "guest": "Sc", "share": 0.5, "nitrogen": 0}, "what": "one periodic stack of amorphous LuScO₃ and 4H-SiC(0001), with two interfaces", "formula": "Lu19Sc19C120H24O69Si120", "method": "Quenched from the melt with the learned potential PET-MAD, and partly relaxed in r²SCAN with the channel's inner planes held. The barriers use this stack's line-up, HSE06 edges for the channel, and dielectric-dependent PBE0 edges for the vibrating glass. The channel is two mirrored halves, whose backs are capped with hydrogen and face each other across a gap.", "check_against_measurements": {"summary": "Barriers for holes were compared with 18 photoemission values from three groups, mostly of simple oxides on GaN. A change of insulator within one group's values was 0.63 eV off, against 1.03 eV for predicting no change, but among the metal oxides alone it was hardly better than predicting no change. Barriers for electrons failed the same check (1.6 eV off, no better than no change), and oxynitrides, the interface's own dipole and the other properties are unchecked.", "properties": {"barrier for holes": {"bar": "missed, with an error in a change of 0.63 eV, where 0.5 was allowed and predicting no change gives 1.03", "least_change_taken_as_resolved": "0.65 eV"}}, "failed": {"barrier for electrons": "an error in a change of 1.63 eV, against a bar of 0.50 and 1.60 for predicting no change"}}, "known_limit": "Against 12 measured cases on GaN and SiC, ten of this method's conduction edges were within about 0.8 eV, as often high as low. MgO's was about 3 eV too low, and that of an oxide of Al and Ti 1.5 eV too high. So a change in the barrier for electrons between insulators was no better than predicting none.", "caveats": ["By our own rule, a cell is partly crystallised if its cations' strongest Bragg peak is over half a perfect crystal's. Glassy ones have 0.15 to 0.4 of it, and some lie between.", "The hybrid's gaps of these glasses can miss those of real films by about 2 eV either way. Silica's is 9.9 eV against a measured 8.9 (Afanas'ev and Stesmans, 2000), and MgO's barriers on GaN are 2.3 eV for holes and 0.1 for electrons, against a measured 1.2 and 2.8 (Supardan and colleagues, 2019)."], "quench_ps": 13.8, "partly_crystallised": false, "strongest_bragg_peak_of_the_cations": 0.364, "barriers_ev": {"electrons": 0.442, "holes": 2.224}, "r2scan_gap_at_one_k_point_ev": 2.426, "largest_force_left_ev_angstrom": 0.065, "structure_from_learned_potential": {"lattice_angstrom": [[9.228, 5.328, 0.0], [-9.228, 5.328, 0.0], [0.0, 0.0, 44.161]], "sites_fractional": [["Si", 0.0006, 0.5016, 0.6215], ["Si", 0.1627, 0.8325, 0.6202], ["Si", 0.9954, 0.9999, 0.6216], ["Si", 0.1649, 0.336, 0.621], ["Si", 0.3304, 0.6676, 0.6198], ["Si", 0.3327, 0.1704, 0.6202], ["Si", 0.4992, 0.505, 0.6208], ["Si", 0.6635, 0.8355, 0.6198], ["Si", 0.4983, 0.0029, 0.6192], ["Si", 0.6636, 0.3345, 0.6204], ["Si", 0.8312, 0.6689, 0.6208], ["Si", 0.83, 0.1679, 0.62], ["C", 0.1645, 0.6676, 0.606], ["C", 0.33, 0.0011, 0.6065], ["C", 0.1638, 0.1676, 0.6073], ["C", 0.331, 0.5011, 0.6063], ["C", 0.4972, 0.8347, 0.6059], ["C", 0.4988, 0.3366, 0.6062], ["C", 0.666, 0.6697, 0.6062], ["C", 0.8311, 0.0016, 0.6063], ["C", 0.665, 0.169, 0.6058], ["C", 0.8327, 0.5014, 0.6074], ["C", 0.9979, 0.8351, 0.6065], ["C", 0.9982, 0.3346, 0.6066], ["Si", 0.1661, 0.6667, 0.5634], ["Si", 0.3326, 0.0, 0.5635], ["Si", 0.1659, 0.1667, 0.564], ["Si", 0.3328, 0.4999, 0.5636], ["Si", 0.4996, 0.8334, 0.5633], ["Si", 0.4998, 0.334, 0.5636], ["Si", 0.6668, 0.6672, 0.5635], ["Si", 0.8332, 0.0003, 0.5635], ["Si", 0.6665, 0.1673, 0.5633], ["Si", 0.8334, 0.5002, 0.564], ["Si", 0.9996, 0.8337, 0.5637], ["Si", 0.9999, 0.3338, 0.5637], ["C", 0.1667, 0.5, 0.5494], ["C", 0.3333, 0.8333, 0.5494], ["C", 0.1667, 1.0, 0.5494], ["C", 0.3333, 0.3333, 0.5494], ["C", 0.5, 0.6667, 0.5494], ["C", 0.5, 0.1667, 0.5494], ["C", 0.6667, 0.5, 0.5494], ["C", 0.8333, 0.8333, 0.5494], ["C", 0.6667, 1.0, 0.5494], ["C", 0.8333, 0.3333, 0.5494], ["C", 0.0, 0.6667, 0.5494], ["C", 0.0, 0.1667, 0.5494], ["Si", 0.1667, 0.5, 0.5065], ["Si", 0.3333, 0.8333, 0.5065], ["Si", 0.1667, 1.0, 0.5065], ["Si", 0.3333, 0.3333, 0.5065], ["Si", 0.5, 0.6667, 0.5065], ["Si", 0.5, 0.1667, 0.5065], ["Si", 0.6667, 0.5, 0.5065], ["Si", 0.8333, 0.8333, 0.5065], ["Si", 0.6667, 1.0, 0.5065], ["Si", 0.8333, 0.3333, 0.5065], ["Si", 0.0, 0.6667, 0.5065], ["Si", 0.0, 0.1667, 0.5065], ["C", 0.1667, 0.6667, 0.4922], ["C", 0.3333, 0.0, 0.4922], ["C", 0.1667, 0.1667, 0.4922], ["C", 0.3333, 0.5, 0.4922], ["C", 0.5, 0.8333, 0.4922], ["C", 0.5, 0.3333, 0.4922], ["C", 0.6667, 0.6667, 0.4922], ["C", 0.8333, 0.0, 0.4922], ["C", 0.6667, 0.1667, 0.4922], ["C", 0.8333, 0.5, 0.4922], ["C", 0.0, 0.8333, 0.4922], ["C", 0.0, 0.3333, 0.4922], ["Si", 0.1667, 0.6667, 0.4495], ["Si", 0.3333, 0.0, 0.4495], ["Si", 0.1667, 0.1667, 0.4495], ["Si", 0.3333, 0.5, 0.4495], ["Si", 0.5, 0.8333, 0.4495], ["Si", 0.5, 0.3333, 0.4495], ["Si", 0.6667, 0.6667, 0.4495], ["Si", 0.8333, 0.0, 0.4495], ["Si", 0.6667, 0.1667, 0.4495], ["Si", 0.8333, 0.5, 0.4495], ["Si", 0.0, 0.8333, 0.4495], ["Si", 0.0, 0.3333, 0.4495], ["C", 1.0, 0.5, 0.4354], ["C", 0.1667, 0.8333, 0.4354], ["C", 0.0, 0.0, 0.4354], ["C", 0.1667, 0.3333, 0.4354], ["C", 0.3333, 0.6667, 0.4354], ["C", 0.3333, 0.1667, 0.4354], ["C", 0.5, 0.5, 0.4354], ["C", 0.6667, 0.8333, 0.4354], ["C", 0.5, 1.0, 0.4354], ["C", 0.6667, 0.3333, 0.4354], ["C", 0.8333, 0.6667, 0.4354], ["C", 0.8333, 0.1667, 0.4354], ["Si", 1.0, 0.5, 0.3925], ["Si", 0.1667, 0.8333, 0.3925], ["Si", 0.0, 0.0, 0.3925], ["Si", 0.1667, 0.3333, 0.3925], ["Si", 0.3333, 0.6667, 0.3925], ["Si", 0.3333, 0.1667, 0.3925], ["Si", 0.5, 0.5, 0.3925], ["Si", 0.6667, 0.8333, 0.3925], ["Si", 0.5, 1.0, 0.3925], ["Si", 0.6667, 0.3333, 0.3925], ["Si", 0.8333, 0.6667, 0.3925], ["Si", 0.8333, 0.1667, 0.3925], ["C", 0.1667, 0.6667, 0.3782], ["C", 0.3333, 0.0, 0.3782], ["C", 0.1667, 0.1667, 0.3782], ["C", 0.3333, 0.5, 0.3782], ["C", 0.5, 0.8333, 0.3782], ["C", 0.5, 0.3333, 0.3782], ["C", 0.6667, 0.6667, 0.3782], ["C", 0.8333, 0.0, 0.3782], ["C", 0.6667, 0.1667, 0.3782], ["C", 0.8333, 0.5, 0.3782], ["C", 0.0, 0.8333, 0.3782], ["C", 0.0, 0.3333, 0.3782], ["H", 0.1667, 0.6667, 0.354], ["H", 0.3333, 0.0, 0.354], ["H", 0.1667, 0.1667, 0.354], ["H", 0.3333, 0.5, 0.354], ["H", 0.5, 0.8333, 0.354], ["H", 0.5, 0.3333, 0.354], ["H", 0.6667, 0.6667, 0.354], ["H", 0.8333, 0.0, 0.354], ["H", 0.6667, 0.1667, 0.354], ["H", 0.8333, 0.5, 0.354], ["H", 0.0, 0.8333, 0.354], ["H", 0.0, 0.3333, 0.354], ["Si", 0.0069, 0.5013, 0.9994], ["Si", 0.1691, 0.8346, 0.9996], ["Si", 0.9998, 0.9996, 0.0002], ["Si", 0.1683, 0.3345, 0.9994], ["Si", 0.3341, 0.6664, 0.999], ["Si", 0.3322, 0.1657, 0.0], ["Si", 0.5029, 0.5003, 0.998], ["Si", 0.6685, 0.8306, 0.0], ["Si", 0.5013, 0.0043, 0.0003], ["Si", 0.6707, 0.3354, 0.9999], ["Si", 0.8359, 0.6668, 0.9994], ["Si", 0.8342, 0.1666, 0.9986], ["C", 0.1694, 0.6682, 0.0141], ["C", 0.3332, 0.0005, 0.0147], ["C", 0.1661, 0.1669, 0.0139], ["C", 0.336, 0.5005, 0.0132], ["C", 0.5017, 0.8342, 0.013], ["C", 0.5014, 0.3335, 0.0134], ["C", 0.6687, 0.6651, 0.0139], ["C", 0.8334, 0.9998, 0.0139], ["C", 0.6698, 0.1687, 0.0141], ["C", 0.8383, 0.5019, 0.0135], ["C", 0.0013, 0.8336, 0.0137], ["C", 0.0012, 0.3328, 0.0136], ["Si", 0.1672, 0.6669, 0.0568], ["Si", 0.3332, 0.0001, 0.0571], ["Si", 0.1665, 0.1669, 0.0569], ["Si", 0.334, 0.5002, 0.0565], ["Si", 0.5002, 0.8333, 0.0565], ["Si", 0.5002, 0.3336, 0.0565], ["Si", 0.667, 0.6662, 0.0568], ["Si", 0.8334, 0.0001, 0.0568], ["Si", 0.6674, 0.1671, 0.0569], ["Si", 0.8344, 0.5004, 0.0567], ["Si", 0.0002, 0.8333, 0.0568], ["Si", 0.0, 0.3331, 0.0566], ["C", 0.1667, 0.5, 0.0711], ["C", 0.3333, 0.8333, 0.0711], ["C", 0.1667, 1.0, 0.0711], ["C", 0.3333, 0.3333, 0.0711], ["C", 0.5, 0.6667, 0.0711], ["C", 0.5, 0.1667, 0.0711], ["C", 0.6667, 0.5, 0.0711], ["C", 0.8333, 0.8333, 0.0711], ["C", 0.6667, 1.0, 0.0711], ["C", 0.8333, 0.3333, 0.0711], ["C", 0.0, 0.6667, 0.0711], ["C", 0.0, 0.1667, 0.0711], ["Si", 0.1667, 0.5, 0.114], ["Si", 0.3333, 0.8333, 0.114], ["Si", 0.1667, 1.0, 0.114], ["Si", 0.3333, 0.3333, 0.114], ["Si", 0.5, 0.6667, 0.114], ["Si", 0.5, 0.1667, 0.114], ["Si", 0.6667, 0.5, 0.114], ["Si", 0.8333, 0.8333, 0.114], ["Si", 0.6667, 1.0, 0.114], ["Si", 0.8333, 0.3333, 0.114], ["Si", 0.0, 0.6667, 0.114], ["Si", 0.0, 0.1667, 0.114], ["C", 0.1667, 0.6667, 0.1283], ["C", 0.3333, 0.0, 0.1283], ["C", 0.1667, 0.1667, 0.1283], ["C", 0.3333, 0.5, 0.1283], ["C", 0.5, 0.8333, 0.1283], ["C", 0.5, 0.3333, 0.1283], ["C", 0.6667, 0.6667, 0.1283], ["C", 0.8333, 0.0, 0.1283], ["C", 0.6667, 0.1667, 0.1283], ["C", 0.8333, 0.5, 0.1283], ["C", 0.0, 0.8333, 0.1283], ["C", 0.0, 0.3333, 0.1283], ["Si", 0.1667, 0.6667, 0.1711], ["Si", 0.3333, 0.0, 0.1711], ["Si", 0.1667, 0.1667, 0.1711], ["Si", 0.3333, 0.5, 0.1711], ["Si", 0.5, 0.8333, 0.1711], ["Si", 0.5, 0.3333, 0.1711], ["Si", 0.6667, 0.6667, 0.1711], ["Si", 0.8333, 0.0, 0.1711], ["Si", 0.6667, 0.1667, 0.1711], ["Si", 0.8333, 0.5, 0.1711], ["Si", 0.0, 0.8333, 0.1711], ["Si", 0.0, 0.3333, 0.1711], ["C", 1.0, 0.5, 0.1852], ["C", 0.1667, 0.8333, 0.1852], ["C", 0.0, 0.0, 0.1852], ["C", 0.1667, 0.3333, 0.1852], ["C", 0.3333, 0.6667, 0.1852], ["C", 0.3333, 0.1667, 0.1852], ["C", 0.5, 0.5, 0.1852], ["C", 0.6667, 0.8333, 0.1852], ["C", 0.5, 1.0, 0.1852], ["C", 0.6667, 0.3333, 0.1852], ["C", 0.8333, 0.6667, 0.1852], ["C", 0.8333, 0.1667, 0.1852], ["Si", 1.0, 0.5, 0.2281], ["Si", 0.1667, 0.8333, 0.2281], ["Si", 0.0, 0.0, 0.2281], ["Si", 0.1667, 0.3333, 0.2281], ["Si", 0.3333, 0.6667, 0.2281], ["Si", 0.3333, 0.1667, 0.2281], ["Si", 0.5, 0.5, 0.2281], ["Si", 0.6667, 0.8333, 0.2281], ["Si", 0.5, 1.0, 0.2281], ["Si", 0.6667, 0.3333, 0.2281], ["Si", 0.8333, 0.6667, 0.2281], ["Si", 0.8333, 0.1667, 0.2281], ["C", 0.1667, 0.6667, 0.2423], ["C", 0.3333, 0.0, 0.2423], ["C", 0.1667, 0.1667, 0.2423], ["C", 0.3333, 0.5, 0.2423], ["C", 0.5, 0.8333, 0.2423], ["C", 0.5, 0.3333, 0.2423], ["C", 0.6667, 0.6667, 0.2423], ["C", 0.8333, 0.0, 0.2423], ["C", 0.6667, 0.1667, 0.2423], ["C", 0.8333, 0.5, 0.2423], ["C", 0.0, 0.8333, 0.2423], ["C", 0.0, 0.3333, 0.2423], ["H", 0.1667, 0.6667, 0.2666], ["H", 0.3333, 0.0, 0.2666], ["H", 0.1667, 0.1667, 0.2666], ["H", 0.3333, 0.5, 0.2666], ["H", 0.5, 0.8333, 0.2666], ["H", 0.5, 0.3333, 0.2666], ["H", 0.6667, 0.6667, 0.2666], ["H", 0.8333, 0.0, 0.2666], ["H", 0.6667, 0.1667, 0.2666], ["H", 0.8333, 0.5, 0.2666], ["H", 0.0, 0.8333, 0.2666], ["H", 0.0, 0.3333, 0.2666], ["O", 0.995, 0.997, 0.9624], ["O", 0.0339, 0.496, 0.8999], ["Lu", 0.4903, 0.1468, 0.7466], ["O", 0.6392, 0.3167, 0.7177], ["O", 0.0849, 0.5698, 0.8392], ["O", 0.7846, 0.6001, 0.8311], ["Sc", 0.5054, 0.6996, 0.8718], ["O", 0.4982, 0.027, 0.905], ["Sc", 0.815, 0.9943, 0.9374], ["O", 0.158, 0.3409, 0.6584], ["O", 0.3306, 0.1721, 0.7196], ["O", 0.178, 0.8241, 0.9022], ["O", 0.1481, 0.8452, 0.7222], ["Sc", 0.2744, 0.2997, 0.7467], ["O", 0.8342, 0.6775, 0.7214], ["O", 0.8393, 0.9314, 0.7775], ["O", 0.1552, 0.8263, 0.6577], ["Sc", 0.1867, 0.5099, 0.6881], ["O", 0.4816, 0.0111, 0.71], ["O", 0.0212, 0.5004, 0.9622], ["O", 0.3257, 0.6639, 0.9619], ["O", 0.6869, 0.3392, 0.9008], ["O", 0.6791, 0.3408, 0.9628], ["Sc", 0.8159, 0.7859, 0.8108], ["Lu", 0.6428, 0.1575, 0.8723], ["O", 0.9846, 0.7585, 0.7876], ["O", 0.888, 0.2083, 0.7793], ["O", 0.6666, 0.826, 0.8389], ["O", 0.8321, 0.6422, 0.9055], ["O", 0.979, 1.0, 0.9073], ["Sc", 0.6553, 0.651, 0.9317], ["O", 0.6485, 0.6207, 0.7801], ["Sc", 0.1982, 0.6925, 0.8745], ["Lu", 0.3539, 0.8476, 0.9331], ["Sc", 0.7025, 0.4941, 0.8703], ["O", 0.4948, 0.0164, 0.9638], ["O", 0.5478, 0.5412, 0.8925], ["Sc", 0.9888, 0.3561, 0.8627], ["O", 0.9803, 0.9955, 0.6588], ["Lu", 0.9905, 0.1717, 0.6885], ["Sc", 0.9631, 0.3768, 0.7491], ["O", 0.3378, 0.6705, 0.9024], ["O", 0.5439, 0.3116, 0.78], ["O", 0.3463, 0.4464, 0.7804], ["Sc", 0.6944, 0.499, 0.7489], ["O", 0.6368, 0.8333, 0.7212], ["Sc", 0.6787, 0.1888, 0.6864], ["Sc", 0.7677, 0.0272, 0.7483], ["Sc", 0.0106, 0.1362, 0.8033], ["O", 0.6561, 0.8372, 0.657], ["Sc", 0.5137, 0.4515, 0.8096], ["O", 0.8355, 0.6763, 0.6579], ["O", 0.8131, 0.3521, 0.8409], ["O", 0.3482, 0.2099, 0.9034], ["Lu", 0.2146, 0.7098, 0.7487], ["O", 0.1714, 0.8372, 0.9624], ["O", 0.5152, 0.5085, 0.961], ["O", 0.3272, 0.6671, 0.6571], ["O", 0.3385, 0.1753, 0.6574], ["Lu", 0.0124, 0.9071, 0.7516], ["O", 0.098, 0.5371, 0.7786], ["O", 0.8324, 0.1568, 0.9614], ["O", 0.9569, 0.976, 0.8336], ["O", 0.3883, 0.7338, 0.7793], ["O", 0.4134, 0.5219, 0.8406], ["Lu", 0.2928, 0.9996, 0.6876], ["O", 0.0158, 0.5108, 0.6587], ["Lu", 0.4903, 0.8308, 0.6868], ["O", 0.1703, 0.3386, 0.962], ["O", 0.4926, 0.47, 0.7273], ["Lu", 0.5016, 0.1944, 0.9329], ["Lu", 0.9869, 0.6624, 0.6893], ["O", 0.8372, 0.1446, 0.8771], ["Sc", 0.1857, 0.4947, 0.9307], ["O", 0.1931, 0.352, 0.8995], ["Lu", 0.4931, 0.3582, 0.6871], ["Lu", 0.4948, 0.6472, 0.7508], ["Sc", 0.9456, 0.5732, 0.8081], ["Lu", 0.0162, 0.8305, 0.9285], ["O", 0.3397, 0.6635, 0.7173], ["O", 0.8387, 0.6652, 0.9614], ["O", 0.6001, 0.045, 0.7699], ["Sc", 0.3696, 0.3628, 0.8754], ["O", 0.6847, 0.8339, 0.9029], ["O", 0.1386, 0.3408, 0.721], ["O", 0.5001, 0.0082, 0.6564], ["O", 0.9267, 0.9947, 0.7183], ["O", 0.5609, 0.0755, 0.8298], ["Lu", 0.5312, 0.8858, 0.8121], ["Lu", 0.8549, 0.4777, 0.932], ["O", 0.1408, 0.124, 0.7713], ["O", 0.372, 0.7497, 0.8441], ["Lu", 0.2509, 0.5405, 0.8134], ["O", 0.6555, 0.3272, 0.6578], ["O", 0.8238, 0.1683, 0.6574], ["Sc", 0.8438, 0.9635, 0.8705], ["O", 0.3235, 0.1629, 0.963], ["O", 0.8263, 0.4382, 0.771], ["O", 0.8293, 0.1978, 0.7171], ["O", 0.5026, 0.5126, 0.6572], ["Lu", 0.7919, 0.8126, 0.69], ["O", 0.0534, 0.5448, 0.7176], ["Lu", 0.1748, 0.1845, 0.9307], ["O", 0.6788, 0.8236, 0.9625], ["O", 0.5211, 0.3471, 0.8474], ["O", 0.0969, 0.3152, 0.8299], ["Lu", 0.7028, 0.2434, 0.8005]]}, "structure_after_r2scan": {"lattice_angstrom": [[9.228, 5.328, 0.0], [-9.228, 5.328, 0.0], [0.0, 0.0, 44.161]], "sites_fractional": [["Si", 0.0007, 0.4994, 0.6215], ["Si", 0.1624, 0.8305, 0.6203], ["Si", 0.995, 0.9972, 0.6215], ["Si", 0.1648, 0.3335, 0.6211], ["Si", 0.33, 0.6653, 0.62], ["Si", 0.3322, 0.168, 0.6205], ["Si", 0.4991, 0.5028, 0.6213], ["Si", 0.6641, 0.8332, 0.62], ["Si", 0.4981, 0.0001, 0.6195], ["Si", 0.6641, 0.3323, 0.6207], ["Si", 0.8314, 0.6662, 0.621], ["Si", 0.8304, 0.1659, 0.6201], ["C", 0.1646, 0.666, 0.6062], ["C", 0.3302, 0.9992, 0.6067], ["C", 0.1636, 0.1655, 0.6075], ["C", 0.3312, 0.4994, 0.6066], ["C", 0.4973, 0.8325, 0.6062], ["C", 0.4989, 0.3347, 0.6066], ["C", 0.6661, 0.6675, 0.6065], ["C", 0.831, 0.9997, 0.6064], ["C", 0.6648, 0.1667, 0.6061], ["C", 0.8327, 0.4992, 0.6075], ["C", 0.9977, 0.8329, 0.6066], ["C", 0.9983, 0.3327, 0.6067], ["Si", 0.1661, 0.6663, 0.5635], ["Si", 0.3325, 0.9997, 0.5636], ["Si", 0.1659, 0.1664, 0.564], ["Si", 0.3329, 0.4996, 0.5637], ["Si", 0.4994, 0.833, 0.5634], ["Si", 0.4999, 0.3337, 0.5638], ["Si", 0.6667, 0.6667, 0.5637], ["Si", 0.8331, 0.9999, 0.5636], ["Si", 0.6664, 0.1668, 0.5634], ["Si", 0.8333, 0.4998, 0.5641], ["Si", 0.9995, 0.8333, 0.5638], ["Si", 0.9998, 0.3334, 0.5638], ["C", 0.1667, 0.5, 0.5494], ["C", 0.3333, 0.8333, 0.5494], ["C", 0.1667, 1.0, 0.5494], ["C", 0.3333, 0.3333, 0.5494], ["C", 0.5, 0.6667, 0.5494], ["C", 0.5, 0.1667, 0.5494], ["C", 0.6667, 0.5, 0.5494], ["C", 0.8333, 0.8333, 0.5494], ["C", 0.6667, 1.0, 0.5494], ["C", 0.8333, 0.3333, 0.5494], ["C", 0.0, 0.6667, 0.5494], ["C", 0.0, 0.1667, 0.5494], ["Si", 0.1667, 0.5, 0.5065], ["Si", 0.3333, 0.8333, 0.5065], ["Si", 0.1667, 1.0, 0.5065], ["Si", 0.3333, 0.3333, 0.5065], ["Si", 0.5, 0.6667, 0.5065], ["Si", 0.5, 0.1667, 0.5065], ["Si", 0.6667, 0.5, 0.5065], ["Si", 0.8333, 0.8333, 0.5065], ["Si", 0.6667, 1.0, 0.5065], ["Si", 0.8333, 0.3333, 0.5065], ["Si", 0.0, 0.6667, 0.5065], ["Si", 0.0, 0.1667, 0.5065], ["C", 0.1667, 0.6667, 0.4922], ["C", 0.3333, 0.0, 0.4922], ["C", 0.1667, 0.1667, 0.4922], ["C", 0.3333, 0.5, 0.4922], ["C", 0.5, 0.8333, 0.4922], ["C", 0.5, 0.3333, 0.4922], ["C", 0.6667, 0.6667, 0.4922], ["C", 0.8333, 0.0, 0.4922], ["C", 0.6667, 0.1667, 0.4922], ["C", 0.8333, 0.5, 0.4922], ["C", 0.0, 0.8333, 0.4922], ["C", 0.0, 0.3333, 0.4922], ["Si", 0.1667, 0.6667, 0.4495], ["Si", 0.3333, 0.0, 0.4495], ["Si", 0.1667, 0.1667, 0.4495], ["Si", 0.3333, 0.5, 0.4495], ["Si", 0.5, 0.8333, 0.4495], ["Si", 0.5, 0.3333, 0.4495], ["Si", 0.6667, 0.6667, 0.4495], ["Si", 0.8333, 0.0, 0.4495], ["Si", 0.6667, 0.1667, 0.4495], ["Si", 0.8333, 0.5, 0.4495], ["Si", 0.0, 0.8333, 0.4495], ["Si", 0.0, 0.3333, 0.4495], ["C", 1.0, 0.5, 0.4354], ["C", 0.1667, 0.8333, 0.4354], ["C", 0.0, 0.0, 0.4354], ["C", 0.1667, 0.3333, 0.4354], ["C", 0.3333, 0.6667, 0.4354], ["C", 0.3333, 0.1667, 0.4354], ["C", 0.5, 0.5, 0.4354], ["C", 0.6667, 0.8333, 0.4354], ["C", 0.5, 1.0, 0.4354], ["C", 0.6667, 0.3333, 0.4354], ["C", 0.8333, 0.6667, 0.4354], ["C", 0.8333, 0.1667, 0.4354], ["Si", 1.0, 0.5, 0.3925], ["Si", 0.1667, 0.8333, 0.3925], ["Si", 0.0, 0.0, 0.3925], ["Si", 0.1667, 0.3333, 0.3925], ["Si", 0.3333, 0.6667, 0.3925], ["Si", 0.3333, 0.1667, 0.3925], ["Si", 0.5, 0.5, 0.3925], ["Si", 0.6667, 0.8333, 0.3925], ["Si", 0.5, 1.0, 0.3925], ["Si", 0.6667, 0.3333, 0.3925], ["Si", 0.8333, 0.6667, 0.3925], ["Si", 0.8333, 0.1667, 0.3925], ["C", 0.1667, 0.6667, 0.3782], ["C", 0.3333, 0.0, 0.3782], ["C", 0.1667, 0.1667, 0.3782], ["C", 0.3333, 0.5, 0.3782], ["C", 0.5, 0.8333, 0.3782], ["C", 0.5, 0.3333, 0.3782], ["C", 0.6667, 0.6667, 0.3782], ["C", 0.8333, 0.0, 0.3782], ["C", 0.6667, 0.1667, 0.3782], ["C", 0.8333, 0.5, 0.3782], ["C", 0.0, 0.8333, 0.3782], ["C", 0.0, 0.3333, 0.3782], ["H", 0.1667, 0.6667, 0.354], ["H", 0.3333, 0.0, 0.354], ["H", 0.1667, 0.1667, 0.354], ["H", 0.3333, 0.5, 0.354], ["H", 0.5, 0.8333, 0.354], ["H", 0.5, 0.3333, 0.354], ["H", 0.6667, 0.6667, 0.354], ["H", 0.8333, 0.0, 0.354], ["H", 0.6667, 0.1667, 0.354], ["H", 0.8333, 0.5, 0.354], ["H", 0.0, 0.8333, 0.354], ["H", 0.0, 0.3333, 0.354], ["Si", 0.0064, 0.5005, 0.9998], ["Si", 0.169, 0.8344, 1.0], ["Si", 0.0003, 0.9997, 0.0003], ["Si", 0.1683, 0.3345, 0.9999], ["Si", 0.3338, 0.666, 0.9994], ["Si", 0.3327, 0.1658, 0.0004], ["Si", 0.5025, 0.5001, 0.9986], ["Si", 0.6687, 0.8311, 0.0002], ["Si", 0.5008, 0.0035, 0.0006], ["Si", 0.6702, 0.3347, 0.0002], ["Si", 0.8358, 0.6663, 0.9998], ["Si", 0.8339, 0.166, 0.999], ["C", 0.1691, 0.6679, 0.0143], ["C", 0.3333, 0.0003, 0.0148], ["C", 0.1666, 0.167, 0.014], ["C", 0.3357, 0.5004, 0.0135], ["C", 0.5018, 0.8339, 0.0131], ["C", 0.5015, 0.3335, 0.0136], ["C", 0.6686, 0.6654, 0.014], ["C", 0.8337, 0.9995, 0.014], ["C", 0.6693, 0.168, 0.0141], ["C", 0.8378, 0.5011, 0.0136], ["C", 0.0013, 0.8335, 0.0138], ["C", 0.0009, 0.3321, 0.0138], ["Si", 0.167, 0.6669, 0.0569], ["Si", 0.3331, 0.9999, 0.0571], ["Si", 0.1664, 0.1667, 0.0569], ["Si", 0.3338, 0.5001, 0.0565], ["Si", 0.5001, 0.8332, 0.0565], ["Si", 0.5002, 0.3334, 0.0566], ["Si", 0.6669, 0.6662, 0.0568], ["Si", 0.8333, 1.0, 0.0568], ["Si", 0.6673, 0.1669, 0.0568], ["Si", 0.8343, 0.5003, 0.0567], ["Si", 0.0001, 0.8332, 0.0568], ["Si", 0.9999, 0.3329, 0.0567], ["C", 0.1667, 0.5, 0.0711], ["C", 0.3333, 0.8333, 0.0711], ["C", 0.1667, 1.0, 0.0711], ["C", 0.3333, 0.3333, 0.0711], ["C", 0.5, 0.6667, 0.0711], ["C", 0.5, 0.1667, 0.0711], ["C", 0.6667, 0.5, 0.0711], ["C", 0.8333, 0.8333, 0.0711], ["C", 0.6667, 1.0, 0.0711], ["C", 0.8333, 0.3333, 0.0711], ["C", 0.0, 0.6667, 0.0711], ["C", 0.0, 0.1667, 0.0711], ["Si", 0.1667, 0.5, 0.114], ["Si", 0.3333, 0.8333, 0.114], ["Si", 0.1667, 1.0, 0.114], ["Si", 0.3333, 0.3333, 0.114], ["Si", 0.5, 0.6667, 0.114], ["Si", 0.5, 0.1667, 0.114], ["Si", 0.6667, 0.5, 0.114], ["Si", 0.8333, 0.8333, 0.114], ["Si", 0.6667, 1.0, 0.114], ["Si", 0.8333, 0.3333, 0.114], ["Si", 0.0, 0.6667, 0.114], ["Si", 0.0, 0.1667, 0.114], ["C", 0.1667, 0.6667, 0.1283], ["C", 0.3333, 0.0, 0.1283], ["C", 0.1667, 0.1667, 0.1283], ["C", 0.3333, 0.5, 0.1283], ["C", 0.5, 0.8333, 0.1283], ["C", 0.5, 0.3333, 0.1283], ["C", 0.6667, 0.6667, 0.1283], ["C", 0.8333, 0.0, 0.1283], ["C", 0.6667, 0.1667, 0.1283], ["C", 0.8333, 0.5, 0.1283], ["C", 0.0, 0.8333, 0.1283], ["C", 0.0, 0.3333, 0.1283], ["Si", 0.1667, 0.6667, 0.1711], ["Si", 0.3333, 0.0, 0.1711], ["Si", 0.1667, 0.1667, 0.1711], ["Si", 0.3333, 0.5, 0.1711], ["Si", 0.5, 0.8333, 0.1711], ["Si", 0.5, 0.3333, 0.1711], ["Si", 0.6667, 0.6667, 0.1711], ["Si", 0.8333, 0.0, 0.1711], ["Si", 0.6667, 0.1667, 0.1711], ["Si", 0.8333, 0.5, 0.1711], ["Si", 0.0, 0.8333, 0.1711], ["Si", 0.0, 0.3333, 0.1711], ["C", 1.0, 0.5, 0.1852], ["C", 0.1667, 0.8333, 0.1852], ["C", 0.0, 0.0, 0.1852], ["C", 0.1667, 0.3333, 0.1852], ["C", 0.3333, 0.6667, 0.1852], ["C", 0.3333, 0.1667, 0.1852], ["C", 0.5, 0.5, 0.1852], ["C", 0.6667, 0.8333, 0.1852], ["C", 0.5, 1.0, 0.1852], ["C", 0.6667, 0.3333, 0.1852], ["C", 0.8333, 0.6667, 0.1852], ["C", 0.8333, 0.1667, 0.1852], ["Si", 1.0, 0.5, 0.2281], ["Si", 0.1667, 0.8333, 0.2281], ["Si", 0.0, 0.0, 0.2281], ["Si", 0.1667, 0.3333, 0.2281], ["Si", 0.3333, 0.6667, 0.2281], ["Si", 0.3333, 0.1667, 0.2281], ["Si", 0.5, 0.5, 0.2281], ["Si", 0.6667, 0.8333, 0.2281], ["Si", 0.5, 1.0, 0.2281], ["Si", 0.6667, 0.3333, 0.2281], ["Si", 0.8333, 0.6667, 0.2281], ["Si", 0.8333, 0.1667, 0.2281], ["C", 0.1667, 0.6667, 0.2423], ["C", 0.3333, 0.0, 0.2423], ["C", 0.1667, 0.1667, 0.2423], ["C", 0.3333, 0.5, 0.2423], ["C", 0.5, 0.8333, 0.2423], ["C", 0.5, 0.3333, 0.2423], ["C", 0.6667, 0.6667, 0.2423], ["C", 0.8333, 0.0, 0.2423], ["C", 0.6667, 0.1667, 0.2423], ["C", 0.8333, 0.5, 0.2423], ["C", 0.0, 0.8333, 0.2423], ["C", 0.0, 0.3333, 0.2423], ["H", 0.1667, 0.6667, 0.2666], ["H", 0.3333, 0.0, 0.2666], ["H", 0.1667, 0.1667, 0.2666], ["H", 0.3333, 0.5, 0.2666], ["H", 0.5, 0.8333, 0.2666], ["H", 0.5, 0.3333, 0.2666], ["H", 0.6667, 0.6667, 0.2666], ["H", 0.8333, 0.0, 0.2666], ["H", 0.6667, 0.1667, 0.2666], ["H", 0.8333, 0.5, 0.2666], ["H", 0.0, 0.8333, 0.2666], ["H", 0.0, 0.3333, 0.2666], ["O", 0.9964, 0.9982, 0.9625], ["O", 0.0325, 0.4921, 0.9004], ["Lu", 0.4921, 0.1392, 0.7469], ["O", 0.6434, 0.31, 0.7182], ["O", 0.0886, 0.5602, 0.8397], ["O", 0.7871, 0.5918, 0.8321], ["Sc", 0.5067, 0.6966, 0.8725], ["O", 0.4992, 0.0245, 0.905], ["Sc", 0.8153, 0.9955, 0.9371], ["O", 0.1585, 0.3357, 0.6586], ["O", 0.3349, 0.1649, 0.7195], ["O", 0.1737, 0.8181, 0.9025], ["O", 0.1569, 0.8409, 0.7226], ["Sc", 0.2761, 0.2905, 0.7464], ["O", 0.8401, 0.673, 0.7217], ["O", 0.8443, 0.9223, 0.7777], ["O", 0.1557, 0.824, 0.6579], ["Sc", 0.1873, 0.5034, 0.6876], ["O", 0.4887, 0.004, 0.7106], ["O", 0.02, 0.4994, 0.9626], ["O", 0.3256, 0.6638, 0.9623], ["O", 0.6877, 0.3377, 0.901], ["O", 0.6786, 0.3403, 0.963], ["Sc", 0.8205, 0.7774, 0.8111], ["Lu", 0.644, 0.1564, 0.8722], ["O", 0.9882, 0.7496, 0.7884], ["O", 0.8946, 0.1994, 0.7793], ["O", 0.67, 0.8201, 0.8394], ["O", 0.83, 0.6413, 0.9061], ["O", 0.9815, 0.9991, 0.9074], ["Sc", 0.6542, 0.6503, 0.9328], ["O", 0.652, 0.6121, 0.7805], ["Sc", 0.1976, 0.6884, 0.8749], ["Lu", 0.3506, 0.8449, 0.9335], ["Sc", 0.698, 0.4935, 0.8718], ["O", 0.4934, 0.0136, 0.9639], ["O", 0.5442, 0.5378, 0.8936], ["Sc", 0.9944, 0.3485, 0.8639], ["O", 0.9795, 0.9906, 0.6589], ["Lu", 0.9912, 0.1655, 0.688], ["Sc", 0.9675, 0.3679, 0.7489], ["O", 0.337, 0.6677, 0.9028], ["O", 0.5502, 0.3028, 0.7808], ["O", 0.3486, 0.435, 0.7807], ["Sc", 0.6999, 0.4922, 0.7489], ["O", 0.6409, 0.8237, 0.7215], ["Sc", 0.6806, 0.1825, 0.6864], ["Sc", 0.7722, 0.0186, 0.7483], ["Sc", 0.0175, 0.1276, 0.8034], ["O", 0.6585, 0.8337, 0.6574], ["Sc", 0.5161, 0.4408, 0.8098], ["O", 0.8364, 0.6701, 0.6583], ["O", 0.8216, 0.343, 0.8398], ["O", 0.3505, 0.2116, 0.9042], ["Lu", 0.217, 0.6998, 0.7488], ["O", 0.1705, 0.8366, 0.9626], ["O", 0.5141, 0.5086, 0.9616], ["O", 0.3267, 0.6641, 0.6575], ["O", 0.3381, 0.1708, 0.6578], ["Lu", 0.0148, 0.8963, 0.7517], ["O", 0.1014, 0.5254, 0.7787], ["O", 0.8319, 0.1555, 0.9617], ["O", 0.9595, 0.9683, 0.834], ["O", 0.3908, 0.7233, 0.7798], ["O", 0.4193, 0.5193, 0.8408], ["Lu", 0.3016, 0.9946, 0.6871], ["O", 0.0154, 0.5063, 0.6589], ["Lu", 0.4927, 0.8226, 0.6871], ["O", 0.1702, 0.3381, 0.9624], ["O", 0.4963, 0.4611, 0.7276], ["Lu", 0.503, 0.192, 0.9334], ["Lu", 0.9925, 0.6593, 0.6889], ["O", 0.8369, 0.1395, 0.8785], ["Sc", 0.1835, 0.4932, 0.9317], ["O", 0.1899, 0.3503, 0.8998], ["Lu", 0.4968, 0.3522, 0.6866], ["Lu", 0.4981, 0.6378, 0.751], ["Sc", 0.9467, 0.5607, 0.8089], ["Lu", 0.0142, 0.829, 0.929], ["O", 0.3414, 0.6522, 0.7176], ["O", 0.839, 0.6644, 0.9618], ["O", 0.6051, 0.0362, 0.77], ["Sc", 0.3657, 0.3581, 0.8754], ["O", 0.6848, 0.8312, 0.903], ["O", 0.1392, 0.3333, 0.7213], ["O", 0.4983, 0.0019, 0.657], ["O", 0.9329, 0.9897, 0.7186], ["O", 0.5644, 0.0685, 0.8298], ["Lu", 0.5336, 0.8772, 0.8127], ["Lu", 0.8549, 0.4772, 0.9324], ["O", 0.1476, 0.1132, 0.7716], ["O", 0.3733, 0.745, 0.8446], ["Lu", 0.254, 0.5317, 0.8138], ["O", 0.6567, 0.3232, 0.6582], ["O", 0.8258, 0.1654, 0.6576], ["Sc", 0.8455, 0.9594, 0.8708], ["O", 0.3257, 0.1642, 0.9633], ["O", 0.8309, 0.4303, 0.771], ["O", 0.8306, 0.1888, 0.7173], ["O", 0.5017, 0.508, 0.6579], ["Lu", 0.797, 0.8089, 0.6897], ["O", 0.0546, 0.5375, 0.7177], ["Lu", 0.1759, 0.1845, 0.9314], ["O", 0.6802, 0.8255, 0.9626], ["O", 0.5209, 0.3407, 0.8486], ["O", 0.1035, 0.3048, 0.8312], ["Lu", 0.71, 0.2329, 0.8]]}, "definitions": "The barrier for holes is the channel's valence edge less the insulator's, and that for electrons is the insulator's conduction edge less the channel's. By our own rule, the glass's valence edge passes over one filled level for every 20 anions, which in oxides usually puts it 0.2 to 0.7 eV under the highest, and with nitrogen can put it further. Its conduction edge passes over up to as many empty levels that are spread over fewer than ten atoms.", "run_times": ["r²SCAN and HSE06 on the channel's crystal (8 atoms): 8 s on 16 vCPUs (Intel Xeon).", "melt, quench and vibrations of the glass with PET-MAD, 6 runs (105 atoms): 1,645 to 2,265 s each on 4 vCPUs (AMD EPYC).", "r²SCAN relaxation of the glass in the DFT code, 6 runs (105 atoms): 235 to 772 s each on 16 vCPUs (AMD EPYC, Intel Xeon).", "levels of the glass in the DFT code, once with HSE06 and twice with dielectric-dependent PBE0, 6 runs (105 atoms): 438 to 767 s each on 16 vCPUs (AMD EPYC, Intel Xeon).", "melt and quench of the insulator on the channel with PET-MAD, 10 runs (275 atoms): 1,118 to 1,828 s each on 16 vCPUs (AMD EPYC).", "r²SCAN relaxation of the stack in the DFT code, 10 runs (371 atoms): 284 to 699 s each on 16 vCPUs (AMD EPYC, Intel Xeon)."]}